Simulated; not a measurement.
{"material": "Cu(111) on SnO₂(100) (rutile structure)", "family": "metal films on oxides and halides", "design": {"metal": "Cu(111)", "substrate": "SnO2(100)"}, "interface": "Cu(111) on SnO₂(100) (rutile structure)", "metal_structure": "fcc", "model": "A clean film on a clean face, at 0 K. It is strained to a common cell with at least six of its atoms to a layer, and never to a smaller one or a multiple of that, even where the two lattices match, so it usually meets the face at many different sites. The work of adhesion is the work to part them, or twice the metal's surface energy if that is less. The contact angle follows from it by the Young–Dupré equation.", "method": "r²SCAN+rVV10 with PAW at 450 eV, in the DFT code. The learned potential PET-MAD searched for the face's reconstruction and the film's placing, and DFT relaxed the lowest that it found, with the ceramic's lower half held and the film's outer layers rigid. There is no dipole correction. Each material's crystal and surface energy, and an insulator's band edges, were calculated once beforehand, and aren't among this design's timed runs.", "check_against_measurements": {"summary": "The work of adhesion was compared with published wetting, mostly read at second hand (Harding 1970, Ogino 1973, Li 1992, Gladkikh 2015, and others). Nearly all is of liquid drops, whose works were divided by 0.78, the median ratio of the liquids' measured tensions to the calculated surface energies. On 46 pairs, changes were 0.73 J/m² off, against 0.84 for predicting none, but changes of substrate alone were no better than predicting none, and Fe, Co and Ni on silica came out about 1 J/m² too low. So the least change is supported only for a change of metal. A single contact angle, fitted to all pairs, does better, at 0.60. Pairs that reacted in the laboratory were left out, though some are allowed here, such as Ti on MgO. The angle was not scored, and the height and the barrier are unchecked. Three pairs that were found later, on Y₂O₃ and BaTiO₃, were missed by 0.4 to 0.6 J/m², and leave those figures nearly as they are. Only 16 of the listed crystals were compared, so the rest are unchecked, as are films of Sb, Bi and compounds.", "properties": {"work of adhesion": {"bar": "missed, with an error in a change of 0.73 J/m² where at most 0.45 was allowed, and 73% of signs right where 80% were needed", "least_change_taken_as_resolved": "0.8 J/m²"}}, "failed": {"a work of adhesion's change between two substrates": "an error in a change of 0.68 J/m², against a bar of 0.45 and 0.60 for predicting no change"}}, "warnings": ["A barrier below about 1 eV may be no barrier at all, since r²SCAN's Fermi level stops near its own conduction edge, which lies up to 0.8 eV below HSE06's."], "caution": "Some of these results are doubtful; see the notes after them.", "work_of_adhesion_J_per_m2": 1.3, "work_to_part_J_per_m2": 1.3, "work_to_part_before_sides_relax_J_per_m2": 2.02, "work_to_part_by_PET_MAD_J_per_m2": 0.92, "given_back_as_sides_relax_J_per_m2": {"film": 0.09, "ceramic": 0.63}, "contact_angle_degrees": 107, "metal_surface_energy_J_per_m2": 1.85, "ceramic_surface_energy_mean_of_both_faces_J_per_m2": 1.69, "first_layer_above_highest_ceramic_atom_angstrom": 1.63, "first_layer_to_nearest_ceramic_atom": {"Cu–O": {"least_angstrom": 1.9, "mean_angstrom": 2.35, "film_atoms": 11, "film_atoms_near_the_least": 7, "near_means_within_angstrom": 0.35}, "Cu–Sn": {"least_angstrom": 2.68, "mean_angstrom": 3.01, "film_atoms": 11, "film_atoms_near_the_least": 7, "near_means_within_angstrom": 0.35}}, "in_the_top_angstrom_of_a_cell_of_the_bare_face": "1 O", "area_angstrom2": 60.7, "film_principal_strains": [0.0541, -0.0465], "angle_as_laid_between_film_shortest_in_plane_bond_and_face_shortest_repeat_degrees": 20.4, "k_mesh": [4, 3, 1], "electron_barrier_with_HSE06_edges_eV": -0.15, "ceramic_HSE06_gap_on_its_mesh_eV": 2.92, "barrier_range_over_the_middle_atoms_eV": 0.12, "barrier_definition": "The bulk's HSE06 conduction edge, lined up on the electrostatic potential at the slab's middle atoms, less the slab's r²SCAN+rVV10 Fermi level. The range is the span of those atoms' line-ups. That span is between single sites of a thin, relaxed slab, and isn't the mean's error. In 173 test designs the innermost atoms alone moved the mean by at most about 0.25 eV.", "bulk_HSE06_and_r2SCAN_edges_seconds_on_16_CPUs": 33, "structure_relaxed_by_PET_MAD": {"cell_angstrom": [[0.0, 6.395, 0.0], [-9.492, 0.0, 0.0], [0.0, 0.0, 27.977]], "elements": ["O", "O", "O", "O", "Sn", "Sn", "Sn", "Sn", "O", "O", "O", "O", "O", "O", "O", "O", "Sn", "Sn", "Sn", "Sn", "O", "O", "O", "O", "O", "O", "O", "O", "Sn", "Sn", "Sn", "Sn", "O", "O", "O", "O", "O", "O", "O", "O", "Sn", "Sn", "Sn", "Sn", "O", "O", "O", "O", "Cu", "Cu", "Cu", "Cu", "Cu", "Cu", "Cu", "Cu", "Cu", "Cu", "Cu", "Cu", "Cu", "Cu", "Cu", "Cu", "Cu", "Cu", "Cu", "Cu", "Cu", "Cu", "Cu", "Cu", "Cu", "Cu", "Cu", "Cu", "Cu", "Cu", "Cu", "Cu", "Cu", "Cu", "Cu", "Cu", "Cu", "Cu", "Cu", "Cu", "Cu", "Cu", "Cu", "Cu"], "positions_angstrom": [[-4.074, 1.599, 5.5], [-8.82, 1.599, 5.5], [-4.074, 4.796, 5.5], [-8.82, 4.796, 5.5], [-9.429, 0.0, 6.531], [-4.683, 0.0, 6.531], [-9.429, 3.198, 6.531], [-4.683, 3.198, 6.531], [-1.045, 1.599, 7.392], [-5.791, 1.599, 7.392], [-1.045, 4.796, 7.392], [-5.791, 4.796, 7.392], [-3.343, 0.0, 8.046], [-8.089, 0.0, 8.046], [-3.343, 3.198, 8.046], [-8.089, 3.198, 8.046], [-2.374, 1.599, 8.936], [-7.12, 1.599, 8.936], [-2.374, 4.796, 8.936], [-7.12, 4.796, 8.936], [-1.451, 0.0, 9.857], [-6.197, 0.0, 9.857], [-1.451, 3.197, 9.857], [-6.197, 3.197, 9.857], [-3.785, 1.606, 10.455], [-8.536, 1.595, 10.456], [-3.796, 4.798, 10.453], [-8.542, 4.8, 10.46], [-0.008, -0.021, 11.333], [-4.764, -0.004, 11.303], [-0.009, 3.216, 11.318], [-4.769, 3.213, 11.324], [-0.927, 1.6, 12.176], [-5.723, 1.594, 12.155], [-0.978, 4.788, 12.331], [-5.72, 4.818, 12.261], [-3.389, 0.023, 12.869], [-8.105, 0.013, 12.905], [-3.365, 3.178, 12.855], [-8.134, 3.191, 12.884], [-2.329, 1.586, 13.565], [-7.06, 1.615, 13.648], [-2.466, 4.803, 13.856], [-7.12, 4.793, 13.806], [-1.341, 6.512, 14.639], [-5.979, 6.545, 14.651], [-1.526, 2.996, 14.792], [-5.983, 3.157, 14.468], [-2.336, 6.764, 16.39], [-1.447, 10.819, 16.466], [-0.495, 8.551, 16.324], [-4.865, 7.28, 16.233], [-3.944, 4.973, 16.259], [-3.198, 9.061, 16.369], [-7.593, 8.0, 16.388], [-6.728, 5.688, 16.353], [-5.736, 9.668, 16.359], [-9.252, 6.211, 16.064], [-8.347, 10.348, 16.309], [-1.984, 8.277, 18.386], [-1.118, 5.942, 18.374], [-0.249, 10.012, 18.408], [-4.6, 8.861, 18.35], [-3.738, 6.555, 18.344], [-2.89, 10.612, 18.412], [-7.174, 9.462, 18.382], [-6.308, 7.13, 18.378], [-5.448, 11.2, 18.328], [-8.928, 7.695, 18.366], [-8.064, 5.398, 18.339], [-1.688, 9.795, 20.421], [-0.825, 7.47, 20.421], [0.038, 5.144, 20.421], [-4.277, 10.376, 20.421], [-3.414, 8.051, 20.421], [-2.551, 5.726, 20.421], [-6.866, 10.958, 20.421], [-6.003, 8.632, 20.421], [-5.14, 6.307, 20.421], [-8.592, 9.214, 20.421], [-7.729, 6.888, 20.421], [-2.264, 7.082, 22.476], [-1.401, 11.152, 22.476], [-0.538, 8.826, 22.476], [-4.852, 7.663, 22.476], [-3.989, 5.338, 22.476], [-3.126, 9.408, 22.476], [-7.441, 8.245, 22.476], [-6.578, 5.919, 22.476], [-5.715, 9.989, 22.476], [-9.167, 6.501, 22.476], [-8.304, 10.57, 22.476]]}, "structure_relaxed_by_DFT": {"cell_angstrom": [[0.0, 6.395, 0.0], [-9.492, 0.0, 0.0], [0.0, 0.0, 27.977]], "elements": ["O", "O", "O", "O", "Sn", "Sn", "Sn", "Sn", "O", "O", "O", "O", "O", "O", "O", "O", "Sn", "Sn", "Sn", "Sn", "O", "O", "O", "O", "O", "O", "O", "O", "Sn", "Sn", "Sn", "Sn", "O", "O", "O", "O", "O", "O", "O", "O", "Sn", "Sn", "Sn", "Sn", "O", "O", "O", "O", "Cu", "Cu", "Cu", "Cu", "Cu", "Cu", "Cu", "Cu", "Cu", "Cu", "Cu", "Cu", "Cu", "Cu", "Cu", "Cu", "Cu", "Cu", "Cu", "Cu", "Cu", "Cu", "Cu", "Cu", "Cu", "Cu", "Cu", "Cu", "Cu", "Cu", "Cu", "Cu", "Cu", "Cu", "Cu", "Cu", "Cu", "Cu", "Cu", "Cu", "Cu", "Cu", "Cu", "Cu"], "positions_angstrom": [[-4.074, 1.599, 5.5], [-8.82, 1.599, 5.5], [-4.074, 4.796, 5.5], [-8.82, 4.796, 5.5], [-9.429, 0.0, 6.531], [-4.683, 0.0, 6.531], [-9.429, 3.198, 6.531], [-4.683, 3.198, 6.531], [-1.045, 1.599, 7.392], [-5.791, 1.599, 7.392], [-1.045, 4.796, 7.392], [-5.791, 4.796, 7.392], [-3.343, 0.0, 8.046], [-8.089, 0.0, 8.046], [-3.343, 3.198, 8.046], [-8.089, 3.198, 8.046], [-2.374, 1.599, 8.936], [-7.12, 1.599, 8.936], [-2.374, 4.796, 8.936], [-7.12, 4.796, 8.936], [-1.451, 0.0, 9.857], [-6.197, 0.0, 9.857], [-1.451, 3.197, 9.857], [-6.197, 3.197, 9.857], [-3.801, 1.606, 10.412], [-8.554, 1.597, 10.418], [-3.803, 4.796, 10.414], [-8.562, 4.797, 10.413], [-0.006, -0.009, 11.326], [-4.744, 0.006, 11.307], [-0.012, 3.202, 11.322], [-4.756, 3.203, 11.324], [-0.963, 1.594, 12.182], [-5.724, 1.595, 12.16], [-0.976, 4.794, 12.236], [-5.714, 4.818, 12.181], [-3.345, 0.004, 12.844], [-8.088, 0.004, 12.85], [-3.338, 3.184, 12.831], [-8.116, 3.215, 12.84], [-2.335, 1.586, 13.669], [-7.084, 1.624, 13.687], [-2.375, 4.785, 13.763], [-7.077, 4.806, 13.712], [-1.222, 6.421, 14.558], [-5.944, 6.469, 14.548], [-1.274, 3.11, 14.597], [-5.955, 3.211, 14.394], [-2.329, 6.782, 16.277], [-1.45, 10.796, 16.349], [-0.489, 8.549, 16.218], [-4.842, 7.257, 16.105], [-3.93, 4.956, 16.184], [-3.218, 9.043, 16.25], [-7.579, 7.994, 16.324], [-6.696, 5.666, 16.282], [-5.723, 9.657, 16.283], [-9.227, 6.202, 16.007], [-8.332, 10.324, 16.218], [-1.98, 8.286, 18.269], [-1.118, 5.948, 18.26], [-0.25, 10.022, 18.303], [-4.6, 8.862, 18.27], [-3.735, 6.558, 18.246], [-2.877, 10.611, 18.303], [-7.17, 9.466, 18.293], [-6.298, 7.135, 18.266], [-5.436, 11.202, 18.245], [-8.933, 7.703, 18.275], [-8.069, 5.406, 18.238], [-1.695, 9.778, 20.311], [-0.832, 7.453, 20.311], [0.031, 5.127, 20.311], [-4.283, 10.359, 20.311], [-3.42, 8.034, 20.311], [-2.558, 5.709, 20.311], [-6.872, 10.941, 20.311], [-6.009, 8.615, 20.311], [-5.146, 6.29, 20.311], [-8.598, 9.197, 20.311], [-7.735, 6.871, 20.311], [-2.27, 7.065, 22.367], [-1.407, 11.135, 22.367], [-0.544, 8.809, 22.367], [-4.859, 7.646, 22.367], [-3.996, 5.321, 22.367], [-3.133, 9.39, 22.367], [-7.447, 8.228, 22.367], [-6.584, 5.902, 22.367], [-5.722, 9.972, 22.367], [-9.173, 6.484, 22.367], [-8.31, 10.553, 22.367]]}, "notes_on_the_results": {"known_limit": "The size of a negative barrier is unsure. Such a value says only that this method finds no barrier, with r²SCAN+rVV10's Fermi level above even HSE06's bulk conduction edge. Electrons can then enter the ceramic and bend its bands over 1 to 3 nm, so the value depends on the depth at which it's read, which here is the middle of a thin slab. On TiO₂ and titanates, and less so on NaTaO₃ and WO₃, a negative value may come more from the line-up than from bending, as it depends on which atoms place the edge. Which atoms place the edge correctly wasn't established."}, "run_times": ["search of a film's placings with PET-MAD (92 atoms): 108 s on 16 vCPUs (AMD EPYC).", "r²SCAN+rVV10 relaxation of a slab, 5 runs (44 to 92 atoms): 26 to 398 s each on 16 vCPUs (AMD EPYC, Intel Xeon).", "r²SCAN+rVV10 levels of a slab (92 atoms): 68 s on 16 vCPUs (AMD EPYC)."]}